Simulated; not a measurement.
{"formula": "Ca2HfRh5Si2", "space_group": "P4/mbm", "property": "relaxed structure and formation energy", "method": {"name": "r²SCAN", "program": "dft", "known_error": "On alloys and other crystals with few anions or none in our tests, it missed measured formation enthalpies by 0.05 eV per atom and volumes by 1.5% on average. Its competing phases and elements may have used any of our builds. Put on one zero, their energies agreed within 0.13 meV per atom in nine of ten, but about one magnetic run in fifty ended in another state."}, "notes": ["A learned potential took the relaxation's first steps, and DFT finished it. No distortion of lower symmetry was looked for, except any that an order of spins or orbitals brings, so the crystal may be unstable against one.", "The values with spin–orbit coupling rest on a further run, with no atom moved. All the others leave it out.", "The hull is built from a list of measured and predicted phases of these elements, in the same method. Most of those were relaxed by a learned potential and then loosely by DFT, which in a few left the potential's cell as it was.", "In our tests the cohesive energies of 22 transition metals missed by 0.4 eV per atom on average, and a compound carries its elements' errors in proportion.", "The states at the Fermi level are averaged over about 0.1 eV.", "A label such as Rh1 counts that element's sites, in the structure's order.", "The formation energy is relative to fcc Ca, hcp Hf, fcc Rh and diamond Si.", "Our list of phases has no other structure of this formula, so none was compared."], "values": {"formation_energy_eV_per_atom": -0.887, "energy_above_hull_meV_per_atom": 30, "cohesive_energy_eV_per_atom": 5.59, "band_gap_eV": 0.0, "states_at_fermi_level_per_eV_per_atom": 0.27, "unenhanced_sommerfeld_coefficient_mJ_per_K2_per_mol_of_atoms": 0.64, "density_g_per_cm3": 8.31, "volume_Å3_per_atom": 16.58, "magnetic_order": "none", "formation_energy_with_spin_orbit_eV_per_atom": -0.886, "band_gap_with_spin_orbit_eV": 0.0, "states_at_fermi_level_with_spin_orbit_per_eV_per_atom": 0.27, "dimensions_of_bonding": 3, "is_polar": false, "nearest_neighbours_Å": {"Rh–Si": 2.38, "Hf–Rh": 2.8, "Ca–Si": 2.86}, "neighbours": {"Ca": "3 Si (1 at 2.86 and 2 at 3.02 Å), 10 Rh (2 at 2.97, 4 at 3.09 and 4 at 3.14 Å) and 2 Ca at 3.32 Å", "Hf": "8 Rh at 2.80 Å and 2 Hf at 3.32 Å", "Rh1": "4 Si at 2.41 Å, 4 Rh at 2.93 Å and 4 Ca at 2.97 Å", "Rh2": "2 Si at 2.38 Å (88° apart), 2 Hf at 2.80 Å, 2 Rh at 2.93 and 3.06 Å and 4 Ca (2 at 3.09 and 2 at 3.14 Å)", "Si": "6 Rh (4 at 2.38 and 2 at 2.41 Å) and 3 Ca (1 at 2.86 and 2 at 3.02 Å)"}, "shortest_distances_of_other_pairs_Å": {"Si–Si": 3.32, "Ca–Hf": 3.69, "Hf–Si": 3.96}, "lowest_mixture_of_other_formulas": [{"formula": "Ca2Rh2Si", "space_group": "C2/c", "share_of_atoms": 0.417, "formation_energy_eV_per_atom": -0.775, "structure_is_by_analogy": true}, {"formula": "Hf2Rh5Si", "space_group": "Pbam", "share_of_atoms": 0.4, "formation_energy_eV_per_atom": -1.021, "structure_is_from": "Alexandria"}, {"formula": "CaRh3Si2", "space_group": "Imma", "share_of_atoms": 0.1, "formation_energy_eV_per_atom": -0.993, "structure_is_from": "our own calculations"}, {"formula": "CaRh2Si2", "space_group": "I4/mmm", "share_of_atoms": 0.083, "formation_energy_eV_per_atom": -1.046, "structure_is_from": "the Materials Project"}], "energy_above_that_mixture_meV_per_atom": 30}, "structure": {"cell": {"a": 9.996, "c": 3.318}, "sites": [["Ca", "4g", 0.174, 0.674, 0], ["Hf", "2a", 0, 0, 0], ["Rh", "2c", 0, 0.5, 0.5], ["Rh", "8j", 0.069, 0.2146, 0.5], ["Si", "4g", 0.3765, 0.8765, 0]], "relaxed_in": "r²SCAN", "before_relaxation": {"source": "a calculated one from the Alexandria database", "space_group": "P4/mbm", "cell": {"a": 10.01, "c": 3.371}, "sites": [["Ca", "4g", 0.1737, 0.6737, 0], ["Hf", "2a", 0, 0, 0], ["Rh", "2c", 0, 0.5, 0.5], ["Rh", "8j", 0.0693, 0.2132, 0.5], ["Si", "4g", 0.3764, 0.8764, 0]]}}, "notes_on_the_results": {"notes": ["No lower state came from starting with parallel spins.", "Its electrons could fill whole bands, but these overlap the next by at least 1.44 eV."]}, "run_times": {"relaxation_and_ground_state": ["The learned potential PET-MAD, first guess at the structure, which DFT may not use (20 atoms): 12 s on 4 vCPUs (Intel Xeon).", "r²SCAN single point, 2 runs (20 atoms): 25 s (108 k-points, light settings) and 44 s (32 k-points, spin-polarised) on 4 vCPUs (Intel Xeon).", "r²SCAN single point, 3 runs (20 atoms): from 9 s (108 k-points, spin-polarised, light settings) to 12 s (256 k-points) on 16 vCPUs (AMD EPYC), summing to 32 s.", "r²SCAN relaxation, 2 runs (20 atoms): 12 s (256 k-points, 4 steps) and 28 s (112 k-points, 6 steps) on 16 vCPUs.", "r²SCAN single point with band energies (20 atoms, 144 k-points, bands at 84 k-points): 14 s on 16 vCPUs (AMD EPYC).", "r²SCAN single point with density of states (20 atoms, 81 k-points, 648-point k-mesh for the density of states): 13 s on 16 vCPUs (AMD EPYC).", "r²SCAN+SOC single point with density of states (20 atoms, 81 k-points, 648-point k-mesh for the density of states): 48 s on 16 vCPUs (AMD EPYC).", "Together these used 45 vCPU-minutes."]}}